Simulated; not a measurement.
{"formula": "Ba3Al11", "space_group": "Immm", "property": "orbital make-up of the electronic states", "method": {"name": "r²SCAN, with Löwdin's projections of the states", "program": "our DFT code", "known_error": "In our tests on 61 crystals, our DFT code and VASP agreed within 0.05 eV on a centre and 1 point on a share nine times in ten, but another choice of orbitals often changes a share by 10 to 60% of itself, and typically moves a centre by 0.1 eV, or by 0.3 for an early metal's d and 0.7 for a metal's p."}, "notes": ["Our DFT code projects the states on free atoms' orbitals, made orthogonal by Löwdin's method, and our own script averages over energy, so counts and shares are approximate.", "A shell's centre is the mean energy of the middle 80% of its filled states, over all its element's atoms, and its marks are the means around their 10% and 90% points. Its count includes its share of the bonds, so a formally empty shell has one too.", "Energies are from the Fermi level, and states are counted down to −17 eV. A shell may have gaps between its marks, so its centre is a mean and needn't be a level. Weight in a distant band can pull a mark far out, and the centre too.", "Densities of states are of both spins, and are converged to about 5%, except beside narrow peaks and in dips. Those at the Fermi level are averaged over about 0.1 eV, so beside a steep edge they take in its tail.", "The rest of the states lies in shells that aren't named, such as most elements' outer s, or in no orbital, as between the atoms. Most metals' empty p shells aren't projected on, so their neighbours' counts and shares take in part of that weight.", "The empty d shell of Ba is projected on for the shares, and not for the counts.", "The d shell of Ba is wide enough to take in part of the neighbours' states, so its weight at the Fermi level can be too high.", "These states are calculated without spin–orbit coupling, which would split Ba 5p."], "values": {"filled_shells": {"Ba 5p": {"electrons_per_atom": 5.9, "centre_eV": -13.29, "lower_mark_eV": -13.5, "upper_mark_eV": -11.5}, "Al 3p": {"electrons_per_atom": 2.3, "centre_eV": -2.76, "lower_mark_eV": -7.4, "upper_mark_eV": -0.6}}, "states_at_the_fermi_level_per_eV_per_atom": 0.43, "mean_states_per_eV_per_atom_in_ranges_from_the_fermi_level": {"−1.5 to 0 eV": 0.5, "−0.3 to 0 eV": 0.42, "0 to 0.3 eV": 0.38, "0 to 1.5 eV": 0.4}, "shares_at_the_fermi_level_percent": {"Al 3p": 54, "Ba 5d": 28, "the rest": 19}, "states_at_the_fermi_level_per_eV_per_atom_of_its_element": {"Ba 5d": 0.56, "Al 3p": 0.3}}, "structure": {"cell": {"a": 4.631, "b": 10.488, "c": 13.608}, "sites": [["Ba", "2a", 0, 0, 0], ["Ba", "4i", 0, 0, 0.3096], ["Al", "2d", 0.5, 0, 0.5], ["Al", "4h", 0, 0.2111, 0.5], ["Al", "8l", 0, 0.2758, 0.1402], ["Al", "8l", 0, 0.3626, 0.3387]], "relaxed_in": "r²SCAN", "starting_structure": "a calculated one from the Alexandria database"}, "ground_state": {"method": "r²SCAN", "program": "our DFT code", "energy_above_hull_meV_per_atom": 127, "magnetic_order": "none"}, "notes_on_the_results": {"notes": ["Within 1.5 eV of the Fermi level the density of states, per eV and atom and averaged over about 0.1 eV, is highest (0.66) at −1.40 eV. It stays above half of that from −2.78 to +0.58 eV, which reaches beyond those 1.5 eV. Within 1.5 eV of the Fermi level it is lowest (0.29) at +0.70 eV."]}, "run_times": {"this_property": ["Our DFT code, r²SCAN single point with density of states, 2 runs (14 atoms, 9×9×9 k-mesh, 16×16×16 k-mesh for the density of states): 80 to 87 s each on 16 vCPUs (Intel Xeon).", "Of these, the runs added for the analysis of the shells (methods run: r²SCAN) used 23 vCPU-minutes.", "Of these, the runs added for the analysis of the Fermi level (methods run: r²SCAN) used 21 vCPU-minutes.", "A calculation may also rest on runs that weren't added for it."]}}